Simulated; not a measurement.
{"pair": "Ti–Ti", "atomic_numbers": [22, 22], "series": ["Short-range repulsion between Ti and another atom", "Short-range repulsion between two atoms of one element"], "about": "The energy of two neutral atoms as they're pushed together, over that of the separate atoms in the same method. It sets how an ion scatters and slows in plasma etching, sputtering and implantation. Each value is that of the lowest electronic state found with the nuclei at rest. A real collision can be too fast to stay in that state, and can eject electrons, and in a solid the neighbours change the last few eV.", "method": "All-electron calculations in PySCF, spin-unrestricted, with scalar relativity (spin-free X2C), Gaussian nuclei, density fitting and no spin–orbit coupling. The basis is Dyall's uncontracted all-electron triple-zeta one, to which we added even-tempered diffuse functions, and d and f functions in its gaps. It has no counterpoise correction. Of the functionals, r²SCAN is the main one, and only ωB97M-V has a term for dispersion.", "search": "At each distance r²SCAN searched the spins and the numbers of filled σ, π, δ and φ orbitals, in the like double-zeta basis, with real orbitals and the symmetry C2v. It moved one electron at a time, tried the neighbouring distances' configurations and orbitals, and tried opposite spins on the two atoms. The other methods ranked up to twelve of its configurations within 2 eV of its lowest, in that basis. Its own lowest few and each of theirs were then run in the triple-zeta basis, where each method gives its lowest. They all start from r²SCAN's orbitals, so they can miss a state that it puts higher or lacks, as where Hartree–Fock would part the two spins further, or slide into another of the same symmetry. No solution's stability was tested, so one may be a saddle point, and too high. For each free atom, up to eight within 2 eV were run in every method. A d-block atom was also run from every high-spin filling of its s and d orbitals, and of their hybrids. Under about 100 eV, Hartree–Fock then made a like search of its own for the pair, and gives the lower of its two results. MP2 and CCSD(T) weren't run on that search's states.", "correlated_methods": "CCSD(T) is unrestricted MP2 in the triple-zeta basis, plus the difference between CCSD(T) and MP2 in the double-zeta one, without its highest empty orbitals. For the pair it's the lowest over the configurations that are lowest in r²SCAN, ωB97M-V or MP2. A run with an amplitude over 0.6 has broken down, and isn't counted, for the pair or for an atom. CCSD(T) also needs the same Hartree–Fock determinant in both bases. So under 100 eV it isn't given where a jump in the difference between their MP2 correlation energies suggests otherwise, as at about 0.2% of points. MP2 and CCSD(T) correlate the outer 24 of the 44 electrons, and are given only at distances where a gap still lies between those and the rest. In MP2 tests of four heavy pairs that freeze shallow shells, that raised the repulsion by up to 4% at 20 to 110 eV, and by up to 16% at a few eV.", "formulas": "ZBL, Kr–C and Molière aren't calculations of this pair. They're the general screened Coulomb formulas that simulators of sputtering and implantation use, with the last two on Firsov's screening length, as in SDTrimSP's manual (Mutzke et al., report IPP 2019-02).", "numerical_checks": "A sample of 89 pairs was searched again, about twice as widely. Atoms with open d shells are the hardest to search, and there is one such atom in 39 of those pairs, and two in 14. Of the sample's 1845 distances, the second search was over 0.05 eV lower at 5 (at worst by 0.08 eV, for Mg–La at 2.2 Å, or 4% of its energy of 2.11 eV), and the first at 4 (at worst by 0.12 eV, for Br–Zr at 2 Å, or 7.1% of its energy of -1.67 eV). At 24 test geometries of 12 pairs, a much finer grid, exact integrals on the same density, and dropping fewer nearly dependent functions each moved r²SCAN's repulsion by at most 0.004 eV, and at most 0.7%.", "lab_check": "This sort of pair hasn't been checked against measurements, which we have only for pairs of noble gases. Pairs of noble gases missed our check against 26 curves of 14 pairs, which were fitted to the scattering of fast beams between 1954 and 1974, and mostly come from one review (Leonas, Sov. Phys. Usp. 15, 266 (1973)). At the middles of those curves, from 0.4 to 78 eV, r²SCAN's closest approach is off by a mean 5.4% (the mark was 5%, the signed mean is +3.7% and the worst 13%), CCSD(T)'s by 5.4% and the ZBL formula's by 9.7%. In its changes between pairs, of a mean 0.61 Å, r²SCAN is off by 21% (the mark was a third), with the right sign in 219 of the 222 over 0.1 Å.", "doubts": ["CCSD(T) puts the free Ti atom's configuration that is lowest in r²SCAN 0.9 eV over another. So the two methods' curves end in unlike atoms, and r²SCAN's last few eV are less sure, as are the formulas' errors against them.", "Some of these results are doubtful; see the notes after them."], "free_atoms_in_r²SCAN": {"Ti": {"spin": 4, "highest_filled_level_eV": -2.77, "spin_in_other_methods": {"PBE0": 2, "ωB97M-V": 2, "Hartree–Fock": 2, "MP2": 2, "CCSD(T)": 2}}}, "energies_eV": [{"distance_Å": 0.2, "r²SCAN": 9222.2, "LDA": 9201.9, "PBE0": 9219.1, "ωB97M-V": 9223.9, "Hartree–Fock": 9235.8, "ZBL": 9016.9, "Kr–C": 9159.1, "Molière": 8863.2}, {"distance_Å": 0.25, "r²SCAN": 5770.0, "LDA": 5753.8, "PBE0": 5767.2, "ωB97M-V": 5771.1, "Hartree–Fock": 5779.1, "MP2": 5775.3, "CCSD(T)": 5776.7, "ZBL": 5601.3, "Kr–C": 5764.2, "Molière": 5675.8}, {"distance_Å": 0.3, "r²SCAN": 3763.8, "LDA": 3749.5, "PBE0": 3762.2, "ωB97M-V": 3765.2, "Hartree–Fock": 3775.6, "MP2": 3765.5, "CCSD(T)": 3769.0, "ZBL": 3679.9, "Kr–C": 3837.5, "Molière": 3878.7}, {"distance_Å": 0.35, "r²SCAN": 2530.2, "LDA": 2517.3, "PBE0": 2528.3, "ωB97M-V": 2531.2, "Hartree–Fock": 2538.8, "MP2": 2532.1, "CCSD(T)": 2534.4, "ZBL": 2520.0, "Kr–C": 2658.0, "Molière": 2775.1}, {"distance_Å": 0.4, "r²SCAN": 1758.0, "LDA": 1746.6, "PBE0": 1756.4, "ωB97M-V": 1759.1, "Hartree–Fock": 1765.4, "MP2": 1759.6, "CCSD(T)": 1761.8, "ZBL": 1782.4, "Kr–C": 1897.0, "Molière": 2052.3}, {"distance_Å": 0.45, "r²SCAN": 1265.9, "LDA": 1255.9, "PBE0": 1264.6, "ωB97M-V": 1267.1, "Hartree–Fock": 1272.9, "MP2": 1267.4, "CCSD(T)": 1269.6, "ZBL": 1294.2, "Kr–C": 1386.3, "Molière": 1555.2}, {"distance_Å": 0.5, "r²SCAN": 941.4, "LDA": 932.7, "PBE0": 940.4, "ωB97M-V": 942.6, "Hartree–Fock": 948.2, "MP2": 942.6, "CCSD(T)": 944.8, "ZBL": 960.1, "Kr–C": 1033.2, "Molière": 1200.1}, {"distance_Å": 0.6, "r²SCAN": 535.6, "LDA": 528.7, "PBE0": 535.4, "ωB97M-V": 536.9, "Hartree–Fock": 544.8, "MP2": 535.3, "CCSD(T)": 538.7, "ZBL": 556.0, "Kr–C": 601.6, "Molière": 743.0}, {"distance_Å": 0.7, "r²SCAN": 291.6, "LDA": 285.5, "PBE0": 291.3, "ωB97M-V": 292.7, "Hartree–Fock": 300.6, "MP2": 290.2, "CCSD(T)": 293.9, "ZBL": 339.2, "Kr–C": 368.2, "Molière": 476.5}, {"distance_Å": 0.8, "r²SCAN": 167.6, "LDA": 162.0, "PBE0": 167.5, "ωB97M-V": 168.7, "Hartree–Fock": 177.3, "MP2": 165.5, "CCSD(T)": 169.7, "ZBL": 215.0, "Kr–C": 234.2, "Molière": 312.9}, {"distance_Å": 0.9, "r²SCAN": 104.6, "LDA": 99.93, "PBE0": 104.6, "ωB97M-V": 105.9, "Hartree–Fock": 114.0, "MP2": 103.1, "CCSD(T)": 106.9, "ZBL": 140.4, "Kr–C": 153.4, "Molière": 209.0}, {"distance_Å": 1.0, "r²SCAN": 63.79, "LDA": 59.47, "PBE0": 63.69, "ωB97M-V": 64.76, "Hartree–Fock": 72.68, "MP2": 62.43, "CCSD(T)": 65.67, "ZBL": 93.9, "Kr–C": 102.9, "Molière": 141.4}, {"distance_Å": 1.1, "r²SCAN": 38.44, "LDA": 34.37, "PBE0": 38.48, "ωB97M-V": 39.5, "Hartree–Fock": 47.78, "MP2": 36.64, "CCSD(T)": 40.25, "ZBL": 64.08, "Kr–C": 70.25, "Molière": 96.67}, {"distance_Å": 1.2, "r²SCAN": 22.39, "LDA": 18.52, "PBE0": 22.54, "ωB97M-V": 23.52, "Hartree–Fock": 31.95, "MP2": 20.14, "CCSD(T)": 24.04, "ZBL": 44.5, "Kr–C": 48.67, "Molière": 66.64}, {"distance_Å": 1.3, "r²SCAN": 12.17, "LDA": 8.47, "PBE0": 12.41, "ωB97M-V": 13.34, "Hartree–Fock": 21.34, "MP2": 9.634, "CCSD(T)": 13.59, "ZBL": 31.38, "Kr–C": 34.1, "Molière": 46.27}, {"distance_Å": 1.4, "r²SCAN": 5.823, "LDA": 2.323, "PBE0": 6.159, "ωB97M-V": 7.07, "Hartree–Fock": 14.61, "MP2": 3.178, "CCSD(T)": 7.108, "ZBL": 22.45, "Kr–C": 24.12, "Molière": 32.31}, {"distance_Å": 1.5, "r²SCAN": 2.122, "LDA": -1.196, "PBE0": 2.533, "ωB97M-V": 3.443, "Hartree–Fock": 10.58, "MP2": -0.751, "CCSD(T)": 3.308, "ZBL": 16.27, "Kr–C": 17.19, "Molière": 22.69}, {"distance_Å": 1.6, "r²SCAN": 0.06, "LDA": -3.051, "PBE0": 0.377, "ωB97M-V": 1.394, "Hartree–Fock": 8.033, "MP2": -3.001, "CCSD(T)": 0.931, "ZBL": 11.94, "Kr–C": 12.32, "Molière": 16.0}, {"distance_Å": 1.8, "r²SCAN": -1.536, "LDA": -4.403, "PBE0": -1.055, "ωB97M-V": -0.014, "Hartree–Fock": 5.142, "MP2": -5.338, "CCSD(T)": -0.851, "ZBL": 6.642, "Kr–C": 6.427, "Molière": 8.044}], "closest_approach": {"about": "The turning point of a head-on collision with that energy in the centre-of-mass frame, by interpolating each method's energies.", "values": [{"energy_eV": 1, "distance_Å": {"r²SCAN": 1.546, "LDA": 1.431, "PBE0": 1.562, "ωB97M-V": 1.627, "MP2": 1.449, "CCSD(T)": 1.596, "ZBL": 2.543, "Kr–C": 2.395, "Molière": 2.427}, "formulas'_errors_in_%_of_r²SCAN's_distance": {"ZBL": 64.5, "Kr–C": 54.9, "Molière": 57.0}, "of_the_methods_but_Hartree–Fock": {"spread_in_%_of_r²SCAN's_distance": 12.7, "against_ZBL": "all stop the atoms closer together"}}, {"energy_eV": 3, "distance_Å": {"r²SCAN": 1.47, "LDA": 1.386, "PBE0": 1.484, "ωB97M-V": 1.517, "MP2": 1.404, "CCSD(T)": 1.51, "ZBL": 2.094, "Kr–C": 2.04, "Molière": 2.093}, "formulas'_errors_in_%_of_r²SCAN's_distance": {"ZBL": 42.4, "Kr–C": 38.7, "Molière": 42.4}, "of_the_methods_but_Hartree–Fock": {"spread_in_%_of_r²SCAN's_distance": 8.9, "against_ZBL": "all stop the atoms closer together"}}, {"energy_eV": 10, "distance_Å": {"r²SCAN": 1.329, "LDA": 1.281, "PBE0": 1.333, "ωB97M-V": 1.347, "Hartree–Fock": 1.519, "MP2": 1.296, "CCSD(T)": 1.349, "ZBL": 1.659, "Kr–C": 1.664, "Molière": 1.736}, "formulas'_errors_in_%_of_r²SCAN's_distance": {"ZBL": 24.8, "Kr–C": 25.2, "Molière": 30.7}, "of_the_methods_but_Hartree–Fock": {"spread_in_%_of_r²SCAN's_distance": 5.1, "against_ZBL": "all stop the atoms closer together"}}, {"energy_eV": 30, "distance_Å": {"r²SCAN": 1.147, "LDA": 1.123, "PBE0": 1.148, "ωB97M-V": 1.154, "Hartree–Fock": 1.216, "MP2": 1.135, "CCSD(T)": 1.158, "ZBL": 1.313, "Kr–C": 1.337, "Molière": 1.421}, "formulas'_errors_in_%_of_r²SCAN's_distance": {"ZBL": 14.5, "Kr–C": 16.5, "Molière": 23.9}, "of_the_methods_but_Hartree–Fock": {"spread_in_%_of_r²SCAN's_distance": 3.0, "against_ZBL": "all stop the atoms closer together"}}, {"energy_eV": 100, "distance_Å": {"r²SCAN": 0.909, "LDA": 0.9, "PBE0": 0.909, "ωB97M-V": 0.912, "Hartree–Fock": 0.929, "MP2": 0.906, "CCSD(T)": 0.914, "ZBL": 0.984, "Kr–C": 1.007, "Molière": 1.091}, "formulas'_errors_in_%_of_r²SCAN's_distance": {"ZBL": 8.2, "Kr–C": 10.8, "Molière": 20.0}, "of_the_methods_but_Hartree–Fock": {"spread_in_%_of_r²SCAN's_distance": 1.5, "against_ZBL": "all stop the atoms closer together"}}, {"energy_eV": 300, "distance_Å": {"r²SCAN": 0.695, "LDA": 0.692, "PBE0": 0.695, "ωB97M-V": 0.696, "Hartree–Fock": 0.7, "MP2": 0.694, "CCSD(T)": 0.696, "ZBL": 0.726, "Kr–C": 0.744, "Molière": 0.81}, "formulas'_errors_in_%_of_r²SCAN's_distance": {"ZBL": 4.5, "Kr–C": 7.1, "Molière": 16.6}, "of_the_methods_but_Hartree–Fock": {"spread_in_%_of_r²SCAN's_distance": 0.7, "against_ZBL": "all stop the atoms closer together"}}, {"energy_eV": 1000, "distance_Å": {"r²SCAN": 0.4897, "LDA": 0.4881, "PBE0": 0.4895, "ωB97M-V": 0.4899, "Hartree–Fock": 0.4908, "MP2": 0.4899, "CCSD(T)": 0.4903, "ZBL": 0.493, "Kr–C": 0.506, "Molière": 0.537}, "formulas'_errors_in_%_of_r²SCAN's_distance": {"ZBL": 0.7, "Kr–C": 3.3, "Molière": 9.7}, "of_the_methods_but_Hartree–Fock": {"spread_in_%_of_r²SCAN's_distance": 0.4, "against_ZBL": "all stop the atoms closer together"}}, {"energy_eV": 3000, "distance_Å": {"r²SCAN": 0.3281, "LDA": 0.3275, "PBE0": 0.328, "ωB97M-V": 0.3281, "Hartree–Fock": 0.3285, "MP2": 0.3281, "CCSD(T)": 0.3282, "ZBL": 0.3264, "Kr–C": 0.333, "Molière": 0.3378}, "formulas'_errors_in_%_of_r²SCAN's_distance": {"ZBL": -0.5, "Kr–C": 1.5, "Molière": 3.0}, "of_the_methods_but_Hartree–Fock": {"spread_in_%_of_r²SCAN's_distance": 0.2, "against_ZBL": "all stop the atoms farther apart"}}]}, "momentum_transfer_cross_section": {"about": "The classical scattering integral of 1 − cos θ over the impact area, at that energy in the centre-of-mass frame, by our own quadrature. A calculated curve counts only where it's positive, so the pair's attraction is left out. The nuclear stopping is the energy that the moving atom loses to one at rest, integrated over the impact area, and so is that area times half its loss in a head-on collision. It's for the elements' mean masses, and leaves out electronic stopping.", "values": [{"energy_eV": 100, "area_Å²": {"r²SCAN": 3.05, "LDA": 2.99, "PBE0": 3.05, "ωB97M-V": 3.06, "MP2": 3.04, "CCSD(T)": 3.09, "ZBL": 3.64, "Kr–C": 3.82, "Molière": 4.43}, "formulas'_errors_in_%_of_r²SCAN's_area": {"ZBL": 19.3, "Kr–C": 25.1, "Molière": 45.0}, "nuclear_stopping": {"Ti on Ti": {"energy_in_the_laboratory_eV": 200, "eV_Å²": {"r²SCAN": 305.0, "ZBL": 364.0}}}}, {"energy_eV": 300, "area_Å²": {"r²SCAN": 1.83, "LDA": 1.81, "PBE0": 1.83, "ωB97M-V": 1.83, "MP2": 1.83, "CCSD(T)": 1.84, "ZBL": 2.06, "Kr–C": 2.16, "Molière": 2.56}, "formulas'_errors_in_%_of_r²SCAN's_area": {"ZBL": 12.2, "Kr–C": 17.9, "Molière": 39.9}, "nuclear_stopping": {"Ti on Ti": {"energy_in_the_laboratory_eV": 600, "eV_Å²": {"r²SCAN": 550.0, "ZBL": 617.0}}}}, {"energy_eV": 1000, "area_Å²": {"r²SCAN": 0.971, "LDA": 0.965, "PBE0": 0.97, "ωB97M-V": 0.971, "MP2": 0.972, "CCSD(T)": 0.973, "ZBL": 0.993, "Kr–C": 1.05, "Molière": 1.22}, "formulas'_errors_in_%_of_r²SCAN's_area": {"ZBL": 2.3, "Kr–C": 7.8, "Molière": 25.2}, "nuclear_stopping": {"Ti on Ti": {"energy_in_the_laboratory_eV": 2000, "eV_Å²": {"r²SCAN": 971.0, "ZBL": 993.0}}}}, {"energy_eV": 3000, "area_Å²": {"r²SCAN": 0.46, "LDA": 0.458, "PBE0": 0.459, "ωB97M-V": 0.46, "MP2": 0.46, "CCSD(T)": 0.46, "ZBL": 0.46, "Kr–C": 0.483, "Molière": 0.522}, "formulas'_errors_in_%_of_r²SCAN's_area": {"ZBL": 0.1, "Kr–C": 5.0, "Molière": 13.5}, "nuclear_stopping": {"Ti on Ti": {"energy_in_the_laboratory_eV": 6000, "eV_Å²": {"r²SCAN": 1380.0, "ZBL": 1380.0}}}}]}, "electronic_states": {"about": "In r²SCAN. The screening is the energy as a share of the bare nuclei's repulsion. The spin is the excess of electrons with one spin over those with the other, or 2S. Where S² is well over S(S + 1), the determinant mixes several spin states, and its spin needn't be the true ground state's. Other methods' spins are given where their lowest configuration's differs. A dipole is positive if the second atom's end is. The next configuration's energy is over the lowest's, and is given only where one that was run lies within 1 eV. It has to differ in its numbers of σ, π, δ or φ electrons, or of doubly filled orbitals.", "values": [{"distance_Å": 0.2, "screening": 0.265, "electrons": "20 σ, 20 π, 4 δ", "spin": 0, "S²": 0.0, "highest_filled_level_eV": -8.15, "starts_tried": 4}, {"distance_Å": 0.25, "screening": 0.207, "electrons": "20 σ, 20 π, 4 δ", "spin": 0, "S²": 0.0, "highest_filled_level_eV": -7.13, "starts_tried": 5}, {"distance_Å": 0.3, "screening": 0.162, "electrons": "20 σ, 20 π, 4 δ", "spin": 0, "S²": 0.0, "highest_filled_level_eV": -5.73, "starts_tried": 5}, {"distance_Å": 0.35, "screening": 0.127, "electrons": "20 σ, 20 π, 4 δ", "spin": 0, "S²": 0.0, "highest_filled_level_eV": -4.18, "starts_tried": 8}, {"distance_Å": 0.4, "screening": 0.101, "electrons": "20 σ, 20 π, 4 δ", "spin": 0, "S²": 0.0, "highest_filled_level_eV": -3.96, "starts_tried": 8}, {"distance_Å": 0.45, "screening": 0.0817, "electrons": "20 σ, 20 π, 4 δ", "spin": 0, "S²": 0.0, "highest_filled_level_eV": -3.92, "starts_tried": 8}, {"distance_Å": 0.5, "screening": 0.0675, "electrons": "20 σ, 20 π, 4 δ", "spin": 0, "S²": 0.0, "highest_filled_level_eV": -3.93, "starts_tried": 8}, {"distance_Å": 0.6, "screening": 0.0461, "electrons": "20 σ, 20 π, 4 δ", "spin": 0, "S²": 0.0, "highest_filled_level_eV": -3.66, "starts_tried": 5}, {"distance_Å": 0.7, "screening": 0.0293, "electrons": "20 σ, 20 π, 4 δ", "spin": 0, "S²": 0.0, "highest_filled_level_eV": -7.1, "starts_tried": 7}, {"distance_Å": 0.8, "screening": 0.0192, "electrons": "20 σ, 20 π, 4 δ", "spin": 0, "S²": 0.0, "highest_filled_level_eV": -5.79, "starts_tried": 8}, {"distance_Å": 0.9, "screening": 0.0135, "electrons": "21 σ, 20 π, 3 δ", "spin": 2, "S²": 2.01, "highest_filled_level_eV": -5.08, "spin_in_other_methods": {"MP2": 0}, "starts_tried": 17}, {"distance_Å": 1.0, "screening": 0.00915, "electrons": "22 σ, 20 π, 2 δ", "spin": 0, "S²": 1.0, "highest_filled_level_eV": -4.61, "spin_in_other_methods": {"LDA": 2, "PBE0": 2, "ωB97M-V": 2, "Hartree–Fock": 2, "MP2": 2, "CCSD(T)": 2}, "next_configuration_eV": 0.6, "starts_tried": 19}, {"distance_Å": 1.1, "screening": 0.00607, "electrons": "22 σ, 20 π, 2 δ", "spin": 0, "S²": 1.0, "highest_filled_level_eV": -3.95, "spin_in_other_methods": {"LDA": 2, "PBE0": 2, "ωB97M-V": 2, "Hartree–Fock": 2, "MP2": 2, "CCSD(T)": 2}, "next_configuration_eV": 0.57, "starts_tried": 17}, {"distance_Å": 1.2, "screening": 0.00386, "electrons": "22 σ, 20 π, 2 δ", "spin": 0, "S²": 1.0, "highest_filled_level_eV": -3.19, "spin_in_other_methods": {"LDA": 2, "PBE0": 2, "ωB97M-V": 2, "Hartree–Fock": 2, "MP2": 2, "CCSD(T)": 2}, "next_configuration_eV": 0.52, "starts_tried": 34}, {"distance_Å": 1.3, "screening": 0.00227, "electrons": "22 σ, 20 π, 2 δ", "spin": 0, "S²": 1.0, "highest_filled_level_eV": -2.68, "spin_in_other_methods": {"LDA": 2, "PBE0": 2, "ωB97M-V": 2, "Hartree–Fock": 2, "MP2": 2, "CCSD(T)": 2}, "next_configuration_eV": 0.48, "starts_tried": 38}, {"distance_Å": 1.4, "screening": 0.00117, "electrons": "22 σ, 20 π, 2 δ", "spin": 0, "S²": 1.0, "highest_filled_level_eV": -2.38, "spin_in_other_methods": {"LDA": 2, "PBE0": 2, "ωB97M-V": 2, "Hartree–Fock": 2, "CCSD(T)": 2}, "next_configuration_eV": 0.47, "starts_tried": 34}, {"distance_Å": 1.5, "screening": 0.000457, "electrons": "22 σ, 20 π, 2 δ", "spin": 0, "S²": 1.0, "highest_filled_level_eV": -2.28, "spin_in_other_methods": {"LDA": 2, "PBE0": 2, "ωB97M-V": 2, "Hartree–Fock": 2, "CCSD(T)": 2}, "next_configuration_eV": 0.22, "starts_tried": 37}, {"distance_Å": 1.6, "screening": 1.37e-05, "electrons": "23 σ, 20 π, 1 δ", "spin": 2, "S²": 2.01, "highest_filled_level_eV": -3.16, "spin_in_other_methods": {"MP2": 0}, "next_configuration_eV": 0.12, "starts_tried": 37}, {"distance_Å": 1.8, "screening": -0.000397, "electrons": "23 σ, 20 π, 1 δ", "spin": 2, "S²": 2.01, "highest_filled_level_eV": -3.34, "spin_in_other_methods": {"Hartree–Fock": 0}, "next_configuration_eV": 0.47, "starts_tried": 41}]}, "convergence_with_the_basis": [{"distance_Å": 0.35, "r²SCAN_eV": {"double_zeta": 2562.7, "triple_zeta": 2530.2, "quadruple_zeta": 2529.2}, "triple_over_quadruple_in_%": 0.0}, {"distance_Å": 0.7, "r²SCAN_eV": {"double_zeta": 300.5, "triple_zeta": 291.6, "quadruple_zeta": 291.0}, "triple_over_quadruple_in_%": 0.2}, {"distance_Å": 1.2, "r²SCAN_eV": {"double_zeta": 22.95, "triple_zeta": 22.39, "quadruple_zeta": 22.31}, "triple_over_quadruple_in_%": 0.4}, {"distance_Å": 1.5, "r²SCAN_eV": {"double_zeta": 2.172, "triple_zeta": 2.122, "quadruple_zeta": 2.12}, "triple_over_quadruple_in_%": 0.1}], "against_VASP": {"about": "How close VASP's PAW files can come. These are other runs than those above: r²SCAN without spin and with Fermi smearing of 0.3 eV, for the pair and its atoms, so that both codes treat spin and occupations alike. The values are free energies. VASP had its PBE-made files, a cubic box of 11 Å and the stated cutoff. Its error is against PySCF with all electrons, and includes those of its frozen cores, its overlapping spheres, its cutoff and its box, and that of PySCF's basis. The box's reached 3.5% in tests with Cs, at 3 eV. VASP's error is given as a percentage only where the all-electron repulsion is over 3 eV. A null is a run that didn't converge or finish, as VASP's may not where its spheres overlap far.", "values": [{"distance_Å": 0.8, "all_electrons_eV": 165.6, "VASP_eV": {"Ti at 400 eV": 57.02, "Ti_pv at 400 eV": 225.6, "Ti_sv_GW at 900 eV": 210.9}, "error_in_%": {"Ti at 400 eV": -65.6, "Ti_pv at 400 eV": 36.2, "Ti_sv_GW at 900 eV": 27.3}}, {"distance_Å": 0.9, "all_electrons_eV": 102.9, "VASP_eV": {"Ti at 400 eV": 37.59, "Ti_pv at 400 eV": 146.7, "Ti_sv_GW at 900 eV": 122.9}, "error_in_%": {"Ti at 400 eV": -63.5, "Ti_pv at 400 eV": 42.6, "Ti_sv_GW at 900 eV": 19.4}}, {"distance_Å": 1.0, "all_electrons_eV": 61.91, "VASP_eV": {"Ti at 400 eV": 23.79, "Ti_pv at 400 eV": 91.71, "Ti_sv_GW at 900 eV": 70.41}, "error_in_%": {"Ti at 400 eV": -61.6, "Ti_pv at 400 eV": 48.1, "Ti_sv_GW at 900 eV": 13.7}}, {"distance_Å": 1.1, "all_electrons_eV": 36.59, "VASP_eV": {"Ti at 400 eV": 14.42, "Ti_pv at 400 eV": 53.33, "Ti_sv_GW at 900 eV": 39.82}, "error_in_%": {"Ti at 400 eV": -60.6, "Ti_pv at 400 eV": 45.8, "Ti_sv_GW at 900 eV": 8.8}}, {"distance_Å": 1.2, "all_electrons_eV": 20.51, "VASP_eV": {"Ti at 400 eV": 8.001, "Ti_pv at 400 eV": 29.48, "Ti_sv_GW at 900 eV": 21.71}, "error_in_%": {"Ti at 400 eV": -61.0, "Ti_pv at 400 eV": 43.7, "Ti_sv_GW at 900 eV": 5.9}}, {"distance_Å": 1.3, "all_electrons_eV": 10.2, "VASP_eV": {"Ti at 400 eV": 3.384, "Ti_pv at 400 eV": 14.96, "Ti_sv_GW at 900 eV": 10.55}, "error_in_%": {"Ti at 400 eV": -66.8, "Ti_pv at 400 eV": 46.8, "Ti_sv_GW at 900 eV": 3.5}}, {"distance_Å": 1.4, "all_electrons_eV": 3.718, "VASP_eV": {"Ti at 400 eV": 0.126, "Ti_pv at 400 eV": 6.399, "Ti_sv_GW at 900 eV": 3.742}, "error_in_%": {"Ti at 400 eV": -96.6, "Ti_pv at 400 eV": 72.1, "Ti_sv_GW at 900 eV": 0.7}}, {"distance_Å": 1.5, "all_electrons_eV": -0.143, "VASP_eV": {"Ti at 400 eV": -1.958, "Ti_pv at 400 eV": 1.531, "Ti_sv_GW at 900 eV": -0.194}}, {"distance_Å": 1.6, "all_electrons_eV": -2.26, "VASP_eV": {"Ti at 400 eV": -3.155, "Ti_pv at 400 eV": -1.14, "Ti_sv_GW at 900 eV": -2.303}}, {"distance_Å": 1.8, "all_electrons_eV": -3.7, "VASP_eV": {"Ti at 400 eV": -4.027, "Ti_pv at 400 eV": -3.217, "Ti_sv_GW at 900 eV": -3.708}}, {"distance_Å": 2.0, "all_electrons_eV": -3.708, "VASP_eV": {"Ti at 400 eV": -3.95, "Ti_pv at 400 eV": -3.524, "Ti_sv_GW at 900 eV": -3.705}}]}, "notes_on_the_results": {"doubts": ["At 1.5 Å a coupled-cluster amplitude is over 0.25, so one determinant describes the pair poorly, and MP2 and CCSD(T) are less sure there.", "At 1.2, 1.3, 1.4, 1.5, 1.6, 1.8 Å MP2 is over 1.5 eV and over 10% from CCSD(T), so its second order isn't enough there."]}, "run_times": ["a free atom's levels in PySCF, in r²SCAN and then Hartree–Fock, to choose its frozen core (1 atoms): 5 s on 16 vCPUs (AMD EPYC).", "all-electron runs of a free atom in PySCF: a search of its configurations in r²SCAN, and then LDA, PBE0, ωB97M-V, Hartree–Fock, MP2 and CCSD(T) (1 atoms): 135 s on 16 vCPUs (AMD EPYC).", "all-electron runs of the pair at each distance in PySCF: a search of its configurations in r²SCAN, and then LDA, PBE0, ωB97M-V, Hartree–Fock, MP2 and CCSD(T) (2 atoms): 7,189 s on 16 vCPUs (AMD EPYC).", "a search of the pair's configurations, in all-electron Hartree–Fock in PySCF (2 atoms): 1,293 s on 16 vCPUs (AMD EPYC).", "all-electron runs of a free atom in PySCF, from each high-spin filling of its s and d orbitals: r²SCAN, LDA, PBE0, ωB97M-V, Hartree–Fock, MP2 and CCSD(T) (1 atoms): 83 s on 16 vCPUs (Intel Xeon).", "a wider search of the pair's configurations, in all-electron r²SCAN in PySCF (2 atoms): 1,279 s on 16 vCPUs (AMD EPYC).", "all-electron r²SCAN single points without spin in PySCF, of the pair and its atoms (2 atoms): 115 s on 16 vCPUs (AMD EPYC)."]}